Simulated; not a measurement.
{"formula": "PbAlBrCl4", "space_group": "C2/m", "property": "refractive index and optical absorption", "method": {"name": "r²SCAN with spin–orbit coupling, by independent particles, with the shift that would give HSE06's gap without the coupling, and without excitons, local fields or phonons", "program": "dft", "known_error": "In our tests it missed 15 measured gaps of compounds of Tl, Pb or Bi by 0.4 eV on average, mostly too low, and eight refractive indices were 4% too high."}, "notes": ["Each transition is smeared by 0.1 eV, which limits how well an onset is placed.", "Local fields would lower the index and the absorption most for light polarised perpendicular to its layers. In our tests on four layered semiconductors, that index less the one within the layers was 0.2 to 0.6 too high, so a large birefringence may be half the real one, and a small one many times too small or of the wrong sign.", "In our tests on five halides of Tl or Pb, HSE06's gap with the coupling was 0.4 to 1.0 eV narrower than the measured one.", "The remaining notes are on the crystal's structure and ground state.", "Without spin–orbit coupling, the gap in r²SCAN+rVV10 of a halide of Tl or Pb is typically about 10% too narrow.", "With spin–orbit coupling a gap in r²SCAN+rVV10 is usually too narrow, so it needn't be nearer the real one than the gap without."], "structure": {"cell": {"a": 11.539, "b": 9.179, "c": 9.506, "beta": 112.48}, "sites": [["Pb", "4i", 0.0629, 0, 0.2388], ["Al", "4i", 0.3534, 0, 0.6521], ["Br", "4i", 0.1732, 0, 0.0208], ["Cl", "4i", 0.1601, 0, 0.6255], ["Cl", "4i", 0.3434, 0, 0.4219], ["Cl", "8j", 0.0424, 0.3181, 0.2177]], "relaxed_in": "r²SCAN+rVV10", "starting_structure": "a calculated one from the Alexandria database"}, "values": {"refractive_index_at_long_wavelengths": 1.8, "electronic_permittivity": 3.24, "refractive_index_at_589_nm": 1.85, "refractive_index_at_589_nm_by_polarisation": {"along b": 1.79, "at 25° from a": 1.86, "at 48° from c": 1.9}, "birefringence_at_long_wavelengths": 0.092, "birefringence_at_589_nm": 0.108, "abbe_number": 20, "onset_of_direct_absorption_at_1_per_μm_eV": 4.16, "onset_above_band_gap_eV": 0.09, "onset_of_direct_absorption_at_10_per_μm_eV": 4.32, "direct_absorption_at_589_nm_per_μm": 0, "efficiency_of_an_ideal_solar_cell_0.5_μm_thick_by_direct_absorption_percent": 0.0}, "ground_state": {"method": "r²SCAN+rVV10", "program": "dft", "energy_above_hull_meV_per_atom": 56, "magnetic_order": "none"}, "notes_on_the_results": {"notes": ["Every transition is moved up by 0.50 eV, which without the coupling would make the least direct gap 4.83 eV, as in HSE06. The coupling narrows r²SCAN's least direct gap by 0.73 eV, to 3.61 eV, which the shift makes 4.11 eV. It narrows r²SCAN's band gap by 0.73 eV, and the same change turns the 4.79 eV in HSE06 into 4.07 eV.", "The polarisations' onsets lie close together: their spread, from where one reaches 1 per μm to where all do, is 0.05 eV.", "Up to 11 eV, the mean ε₂, smoothed by 0.1 eV, has peaks of 2.7 at 4.6 eV, 4.0 at 6.5 eV and 2.9 at 9.7 eV.", "Without the coupling, by the same functional and shift, absorption would reach 1 per μm at 4.83 eV, which is 0.04 eV above its band gap of 4.79 eV; the spread between polarisations would be 0.32 eV; the index at 589 nm would be 1.82; the Abbe number would be 24.7; a film's efficiency would be 0.0%."]}, "run_times": {"this_property": ["r²SCAN single point (14 atoms, 18 k-points): 5 s on 4 vCPUs (AMD EPYC).", "r²SCAN single point (14 atoms, 100 k-points): 5 s on 16 vCPUs (AMD EPYC).", "r²SCAN single point with band energies, 3 runs (14 atoms, 18 k-points): from 7 s (bands at 30 k-points) to 14 s (bands at 73 k-points) on 16 vCPUs (Intel Xeon), summing to 35 s.", "HSE06 single point with band energies (14 atoms, 12 k-points, bands at 5 k-points): 18 s on 16 vCPUs (Intel Xeon).", "r²SCAN+SOC single point with band energies (14 atoms, 18 k-points, with a search for the band edges over many further k-points): 20 s on 16 vCPUs (Intel Xeon).", "r²SCAN+SOC single point with independent-particle optics (14 atoms, 75 k-points, 600-point k-mesh for the optics, 264 bands): 9.7 min on 16 vCPUs (Intel Xeon).", "r²SCAN single point with independent-particle optics (14 atoms, 75 k-points, 600-point k-mesh for the optics, 132 bands): 66 s on 16 vCPUs (Intel Xeon).", "r²SCAN single point with independent-particle optics (14 atoms, 45 k-points, 132 bands, k·p interpolation between the k-points): 85 s on 4 vCPUs (Intel Xeon).", "Together these used 3.3 vCPU-hours."]}}